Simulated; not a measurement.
{"molecule": "Zr(NH2)3", "what": "How triamidozirconium ionises, takes up an electron and breaks into ions, in the gas", "formula": "H6N3Zr", "ligands": {"NH2": "amido"}, "about": "Each species is calculated as one molecule in vacuum, in its lowest form found. Molecules are chosen to fill series, and some have never been made.", "series": ["The ions of M(NH2)3, in the gas", "The ions of Zr(NH2)2X, in the gas", "The ions of ZrX3, in the gas", "The ions of ZrF₃₋ₙ(NH2)ₙ, in the gas", "The ions of ZrCl₃₋ₙ(NH2)ₙ, in the gas", "The ions of Zr(NH2)ₙ, in the gas", "The ions of Zr(NH2)₃₋ₙ(NMe2)ₙ, in the gas", "Ions by the loss of NH2 from M(NH2)3, in the gas", "Ions by the loss of NH2 from Zr(NH2)2X, in the gas", "Ions by the loss of X from Zr(NH2)2X, in the gas", "Ions by the loss of X from ZrX3, in the gas", "Ions by the loss of NH2 from ZrCl₃₋ₙ(NH2)ₙ, in the gas", "Ions by the loss of NH2 from Zr(NH2)ₙ, in the gas", "Ions by the loss of NH2 from Zr(NH2)₃₋ₙ(NMe2)ₙ, in the gas"], "method": {"program": "PySCF 2.15.1, with density fitting. Our own code converges most of its orbitals, by direct minimisation, moves the atoms, and does some of its sums in a faster order.", "structures": "Relaxed in ωB97X-D3(BJ) and def2-TZVP (def2-SVP on C and H past 12 atoms), with core potentials beyond Kr, and with diffuse s and p functions for an anion. Differences of its forces gave the harmonic vibrations. Hirshfeld's charges and spins rest on spherical, spin-restricted Hartree–Fock atoms in their ground configurations, with fractional fillings.", "search": "A neutral's shapes, conformers and spins were searched with the learned potential OrbMol-v2, and then with DFT. Each ion was relaxed in its likely spins, first in def2-SVP, from the neutral's structure, from forms that the potential proposed and, with up to 8 atoms, from stretched and bent ones. It's the lowest form that any start reached, even if its bonds changed. Other isomers weren't searched for, and may lie lower.", "energies": "Differences of single points on those structures, with all electrons and scalar relativity (X2C), in x2c-TZVPPall with diffuse s, p and d functions (on H, x2c-TZVPall with a diffuse s). Each electronic state is the lowest found in ωB97X-D3(BJ), and the other methods start from it. Open shells are unrestricted, and so is a singlet where that was found to lower it. The main method is ωB97M-V, whose VV10 term is added after convergence, and B2GP-PLYP is a double hybrid. Each species has the spin that is lowest in ωB97M-V, unless all three other functionals put another lower. PBE0, and r²SCAN more so, tend to spread a hole or an extra electron too widely, which makes such ions too stable. An anion counts only if it holds its electron, in ωB97M-V and at its own structure, since the energy of one that doesn't depends on the basis.", "CCSD(T)": "On BHandHLYP's determinant of the same state, in x2c-QZVPPall with diffuse s to f functions (on H, x2c-TZVPPall with diffuse s and p). The empty orbitals are cut to the natural ones with fillings over about 10⁻⁴, and MP2 adds the rest. The valence is correlated, with the outer core of groups 1 to 12 and the filled d shell of groups 13 and 14. It isn't extrapolated to a complete basis.", "shared_terms": "Every method's value includes the same spin–orbit shift, from two-component X2C with Boettger's screening, in a split-valence basis, with 30% exact and 70% non-collinear Slater exchange, whose spin part is scaled where a transition metal's spin would otherwise change. In tests that scaling itself lowered a state by up to 0.14 eV (2% of an ionisation energy), and which states had it isn't recorded. The shift can also miss much of a degenerate level's lowering, which matters most in small radicals of heavy metals. Adiabatic values and thresholds are for 0 K, with the same unscaled zero-point energies. Vertical ones have none. An affinity is positive where the anion lies below the neutral.", "neutrals_whose_search_was_refined_in_PBE0-D3(BJ)_in_dft": ["Zr(NH2)3", "NH2"]}, "checks_against_measurements": ["On 24 measured vertical ionisation energies of transition metals' compounds (d⁰ and d¹⁰ halides and oxides, metallocenes and two carbonyls), ωB97M-V is off by a mean of 0.22 eV (2.3%), which passes the limit of 5% that was set beforehand, as do its trends. It had no case like this one, so this counts as unchecked.", "On 23 measured adiabatic ionisation energies of transition metals' compounds (small oxides, carbonyls, Cp compounds and three monofluorides), ωB97M-V is off by a mean of 0.22 eV (2.9%), which passes the limit of 5% that was set beforehand, as do its trends. It had no case like this one, so this counts as unchecked.", "On 36 measured adiabatic electron affinities of transition metals' compounds (mostly oxides and carbonyls, with only two halides), ωB97M-V is off by a mean of 0.20 eV (9.8%), which passes the limit of 12% that was set beforehand, as do its trends. It had no case like this one, so this counts as unchecked.", "On 14 measured vertical detachment energies (two thirds of them of metal halides' closed-shell anions), ωB97M-V is off by a mean of 0.13 eV (2.7%), but that is too few to judge. It gave no value for 1 more. Its mean signed error is -2.0%, and its largest is 0.22 eV. Its differences between related molecules are 17% off, and 5 of the 5 that are clearly not zero have the right sign. The other methods' mean errors are PBE0-D3(BJ) 11.1% on 14, r²SCAN-D4 15.0% on 14, B2GP-PLYP-D3(BJ) 5.4% on 14, CCSD(T) 1.2% on 14.", "On 16 measured thresholds of dissociative ionisation (of halomethanes, three hydrides and three carbonyls), ωB97M-V is off by a mean of 0.25 eV (2.1%), which passes the limit of 3% that was set beforehand, as do its trends. It had no case like this one, so this counts as unchecked.", "Vertical affinities and the other thresholds have no check of their own."], "check_of_the_search": "120 of these molecules, of up to 25 atoms, were drawn at random and calculated again from other starts, with twice the search. Of 63 main-group ones, 59 kept their ionisation energies and adiabatic affinity within 0.05 eV (about 0.5% of an ionisation energy), and in 1 a value changed by over 0.2 eV or only one search found the ion. Of 57 with a transition metal, 54 kept their ionisation energies and adiabatic affinity within 0.05 eV (about 0.5% of an ionisation energy), and in none a value changed by over 0.2 eV or only one search found the ion.", "check_in_a_second_code": "Psi4 1.11 repeated ωB97M-V's single points for 56 small molecules drawn at random, from its own first guess and with no search for the electronic state. Of 99 adiabatic ionisation energies and affinities, 88 agree within 0.02 eV (about 0.2% of an ionisation energy, or 1% of an affinity), and 9 differ by over 0.1 eV. In 8 of those Psi4's total energies are the higher, as they would be if it stopped in a higher state. The median difference is 0.3 meV. ", "doubts": ["Some of these results are doubtful; see the notes after them."], "ionisation": {"vertical_ionisation_energy": {"eV": {"ωB97M-V": 5.79, "PBE0-D3(BJ)": 5.81, "r²SCAN-D4": 5.8, "B2GP-PLYP-D3(BJ)": 5.77, "CCSD(T)": 5.85}, "agreement": "They agree on its sign, and span 0.08 eV (1% of ωB97M-V's).", "of_which_eV": {"spin–orbit": 0.0}}, "adiabatic_ionisation_energy": {"eV": {"ωB97M-V": 5.72, "PBE0-D3(BJ)": 5.72, "r²SCAN-D4": 5.75, "B2GP-PLYP-D3(BJ)": 5.74, "CCSD(T)": 5.82}, "agreement": "They agree on its sign, and span 0.10 eV (2% of ωB97M-V's).", "of_which_eV": {"zero-point": 0.08, "spin–orbit": 0.0}}, "the_ion's_relaxation_from_the_neutral's_structure_in_ωB97M-V_eV": -0.15, "the_orbital_that_is_emptied_in_ωB97M-V": {"percent_on": {"Zr 4d": 63, "Zr 5s": 33}, "rms_radius_Å": 1.7, "without_that_electron_it_is_a": "singlet"}}, "attachment": {"adiabatic_electron_affinity": {"eV": {"ωB97M-V": 0.08, "PBE0-D3(BJ)": 0.03, "r²SCAN-D4": -0.01, "B2GP-PLYP-D3(BJ)": 0.2, "CCSD(T)": 0.31}, "agreement": "They leave its sign open, as one is within 0.05 eV of zero, and span 0.32 eV (400% of ωB97M-V's).", "of_which_eV": {"zero-point": 0.07, "spin–orbit": 0.0}}, "anion's_vertical_detachment_energy": {"eV": {"ωB97M-V": 0.26, "PBE0-D3(BJ)": 0.23, "r²SCAN-D4": 0.18, "B2GP-PLYP-D3(BJ)": 0.37, "CCSD(T)": 0.49}, "agreement": "They agree on its sign, and span 0.31 eV (119% of ωB97M-V's).", "of_which_eV": {"spin–orbit": 0.0}}, "the_extra_electron's_orbital_in_the_relaxed_anion_in_ωB97M-V": {"percent_on": {"Zr 4d": 43, "Zr 5s": 42, "beyond the free atoms' filled and partly filled shells": 10}, "rms_radius_Å": 2.6, "without_that_electron_it_is_a": "doublet"}, "notes": ["At the neutral's structure, Zr(NH2)3⁻ isn't bound in these calculations, so no vertical affinity is given."]}, "breaking": {"a_threshold_is": "The least energy that an electron has to bring, for two parts at rest in their lowest forms. An ion can appear later than that, since no barrier or rate of breaking is calculated, and attachment happens only at the molecule's resonances, which aren't calculated either. A negative threshold means that the step gives out energy. To break a bond into neutrals or an ion pair, an electron usually has to excite the molecule first, which can take several eV more than the energy given. Only the breaks that are listed were calculated, and another, such as one within a ligand or the loss of H2 or HX, may need less.", "breaks": [{"parts": [{"species": "Zr(NH2)2", "name": "diamidozirconium", "spins": {"Zr(NH2)2": "singlet", "Zr(NH2)2⁺": "doublet", "Zr(NH2)2⁻": "doublet"}, "in_ωB97M-V_eV": {"adiabatic ionisation energy": 5.98, "adiabatic electron affinity": 0.49}}, {"species": "NH2", "name": "amino radical", "spins": {"NH2": "doublet", "NH2⁺": "triplet", "NH2⁻": "singlet"}, "in_ωB97M-V_eV": {"adiabatic ionisation energy": 11.11, "adiabatic electron affinity": 0.67}}], "thresholds": [{"bond dissociation energy at 0 K": "Zr(NH2)3 → Zr(NH2)2 + NH2", "eV": {"ωB97M-V": 4.49, "PBE0-D3(BJ)": 4.44, "r²SCAN-D4": 4.4, "B2GP-PLYP-D3(BJ)": 4.56, "CCSD(T)": 4.52}, "agreement": "They agree on its sign, and span 0.16 eV (4% of ωB97M-V's).", "of_which_eV": {"zero-point": -0.14, "spin–orbit": -0.02}}, {"dissociative ionisation": "e⁻ + Zr(NH2)3 → Zr(NH2)2⁺ + NH2 + 2 e⁻", "eV": {"ωB97M-V": 10.46, "PBE0-D3(BJ)": 10.37, "r²SCAN-D4": 10.32, "B2GP-PLYP-D3(BJ)": 10.47, "CCSD(T)": 10.57}, "agreement": "They agree on its sign, and span 0.25 eV (2% of ωB97M-V's).", "of_which_eV": {"zero-point": -0.12, "spin–orbit": 0.0}, "dissociation_energy_of_Zr(NH2)3⁺_into_these_in_ωB97M-V_eV": 4.74}, {"dissociative ionisation": "e⁻ + Zr(NH2)3 → Zr(NH2)2 + NH2⁺ + 2 e⁻", "eV": {"ωB97M-V": 15.59, "PBE0-D3(BJ)": 15.54, "r²SCAN-D4": 15.49, "B2GP-PLYP-D3(BJ)": 15.64, "CCSD(T)": 15.65}, "agreement": "They agree on its sign, and span 0.16 eV (1% of ωB97M-V's).", "of_which_eV": {"zero-point": -0.21, "spin–orbit": -0.02}, "dissociation_energy_of_Zr(NH2)3⁺_into_these_in_ωB97M-V_eV": 9.87}, {"dissociative attachment": "e⁻ + Zr(NH2)3 → Zr(NH2)2⁻ + NH2", "eV": {"ωB97M-V": 4.0, "PBE0-D3(BJ)": 3.99, "r²SCAN-D4": 4.0, "B2GP-PLYP-D3(BJ)": 4.05, "CCSD(T)": 3.9}, "agreement": "They agree on its sign, and span 0.15 eV (4% of ωB97M-V's).", "of_which_eV": {"zero-point": -0.19, "spin–orbit": 0.0}, "dissociation_energy_of_Zr(NH2)3⁻_into_these_in_ωB97M-V_eV": 4.08}, {"dissociative attachment": "e⁻ + Zr(NH2)3 → Zr(NH2)2 + NH2⁻", "eV": {"ωB97M-V": 3.81, "PBE0-D3(BJ)": 3.9, "r²SCAN-D4": 3.87, "B2GP-PLYP-D3(BJ)": 3.91, "CCSD(T)": 3.8}, "agreement": "They agree on its sign, and span 0.11 eV (3% of ωB97M-V's).", "of_which_eV": {"zero-point": -0.16, "spin–orbit": -0.02}, "dissociation_energy_of_Zr(NH2)3⁻_into_these_in_ωB97M-V_eV": 3.9}, {"ion pair": "e⁻ + Zr(NH2)3 → Zr(NH2)2⁺ + NH2⁻ + e⁻", "eV": {"ωB97M-V": 9.79, "PBE0-D3(BJ)": 9.83, "r²SCAN-D4": 9.79, "B2GP-PLYP-D3(BJ)": 9.83, "CCSD(T)": 9.85}, "agreement": "They agree on its sign, and span 0.06 eV (1% of ωB97M-V's).", "of_which_eV": {"zero-point": -0.13, "spin–orbit": 0.0}}]}], "notes": ["In ωB97M-V the lowest dissociative ionisation here is e⁻ + Zr(NH2)3 → Zr(NH2)2⁺ + NH2 + 2 e⁻, at 10.46 eV. It's the lowest in the other methods too.", "In ωB97M-V the lowest dissociative attachment here is e⁻ + Zr(NH2)3 → Zr(NH2)2 + NH2⁻, at 3.81 eV. It's the lowest in the other methods too."]}, "structures": [{"species": "Zr(NH2)3", "spin": "doublet", "⟨S²⟩_in_ωB97M-V": 0.75, "in_ωB97X-D3(BJ)": {"parts": [{"part": "Zr", "count": 1, "Hirshfeld_charge_e": 0.57, "Hirshfeld_spin": 0.96}, {"part": "NH2", "count": 3, "distances_Å": {"Zr–N": 2.047}, "Hirshfeld_charge_e": -0.19, "Hirshfeld_spin": 0.01}], "angles_degrees": {"N–Zr–N": [120]}, "zero_point_energy_eV": 1.975, "atoms_Å": "Zr 0.000 0.000 0.000; N -0.883 -1.315 1.297; H -1.638 -1.105 1.938; H -0.645 -2.292 1.413; N 1.524 -0.629 -1.213; H 2.029 -0.062 -1.883; H 1.908 -1.565 -1.254; N -0.641 1.942 -0.084; H -0.275 2.667 -0.690; H -1.381 2.353 0.471"}}, {"species": "Zr(NH2)3⁺", "spin": "singlet", "starts_relaxed": {"by the learned potential": 32, "by DFT": 2}, "in_ωB97X-D3(BJ)": {"parts": [{"part": "Zr", "count": 1, "Hirshfeld_charge_e": 1.13}, {"part": "NH2", "count": 3, "distances_Å": {"Zr–N": 1.985}, "Hirshfeld_charge_e": -0.04}], "angles_degrees": {"N–Zr–N": [119]}, "zero_point_energy_eV": 2.057, "atoms_Å": "Zr 0.000 0.000 0.000; N -1.945 -0.361 0.155; H -2.515 -0.213 0.983; H -2.542 -0.757 -0.566; N 1.024 0.423 1.646; H 0.634 0.632 2.561; H 2.037 0.438 1.730; N 0.978 -0.710 -1.574; H 0.555 -1.124 -2.400; H 1.987 -0.753 -1.686"}}, {"species": "Zr(NH2)3⁻", "spin": "singlet", "spins_relaxed": ["singlet", "triplet"], "electronic_energies_of_other_low_spins_over_this_one_eV": {"triplet": {"ωB97M-V": 0.57, "PBE0-D3(BJ)": 0.43, "r²SCAN-D4": 0.36, "B2GP-PLYP-D3(BJ)": 0.7}}, "starts_relaxed": {"by the learned potential": 56, "by DFT": 6}, "in_ωB97X-D3(BJ)": {"parts": [{"part": "Zr", "count": 1, "Hirshfeld_charge_e": -0.03}, {"part": "NH2", "count": 1, "distances_Å": {"Zr–N": 2.076}, "Hirshfeld_charge_e": -0.3}, {"part": "NH2", "count": 2, "distances_Å": {"Zr–N": 2.071}, "Hirshfeld_charge_e": -0.33}], "angles_degrees": {"N–Zr–N": [114, 127]}, "zero_point_energy_eV": 1.904, "atoms_Å": "Zr 0.000 0.000 0.000; N -0.831 -1.291 1.398; H -1.609 -1.078 2.008; H -0.533 -2.242 1.571; N 1.808 -0.657 -0.766; H 2.764 -0.337 -0.730; H 1.693 -1.267 -1.578; N -0.631 1.961 0.205; H -1.495 2.139 -0.311; H -0.199 2.843 0.434"}}], "notes_on_the_results": {"doubts": ["The methods disagree on the spin of Zr(NH2)2: the triplet is lower in PBE0-D3(BJ) and r²SCAN-D4, by up to 0.05 eV. The relaxed Zr(NH2)2 is taken as the singlet in every method.", "In ωB97M-V, Zr(NH2)2 is a mixture of spins (⟨S²⟩ is 0.58, against 0.00 for a pure singlet), and no energy is corrected for that.", "In the reference determinant of B2GP-PLYP-D3(BJ), Zr(NH2)2⁻ is a mixture of spins (⟨S²⟩ is 0.95, against 0.75 for a pure doublet), which makes B2GP-PLYP-D3(BJ) less sure."]}, "run_times": ["ωB97X-D3(BJ) relaxations of a neutral species, with its vibrations, and its single points in four functionals and with spin–orbit coupling, and its ions at that structure, its Hartree–Fock orbitals and its dipole in small fields, in PySCF, 3 runs (3 to 10 atoms): 36 to 826 s each on 4 vCPUs (AMD EPYC, Intel Xeon).", "CCSD(T) in a quadruple-zeta basis, in PySCF, 5 runs (10 atoms): 116 to 677 s each on 16 vCPUs (AMD EPYC, Intel Xeon).", "search over the ions' shapes, conformers and spins, with the learned potential OrbMol-v2, 3 runs (3 to 10 atoms): 16 to 65 s each on 4 vCPUs (AMD EPYC).", "ωB97X-D3(BJ) relaxations of a cation, with its vibrations, and its single points in four functionals and with spin–orbit coupling, in PySCF, 3 runs (3 to 10 atoms): 22 to 504 s each on 4 vCPUs (AMD EPYC).", "ωB97X-D3(BJ) relaxations of an anion, with its vibrations, and its single points in four functionals and with spin–orbit coupling, in PySCF, 3 runs (3 to 10 atoms): 26 to 953 s each on 4 vCPUs (AMD EPYC, Intel Xeon).", "search over shapes, conformers and spins, with the learned potential OrbMol-v2 (7 atoms): 53 s on 4 vCPUs (AMD EPYC).", "CCSD(T) in a quadruple-zeta basis, in PySCF, 3 runs (7 atoms): 209 to 862 s each on 8 vCPUs (AMD EPYC).", "CCSD(T) in a quadruple-zeta basis, in PySCF, 3 runs (3 atoms): 9 to 10 s each on 4 vCPUs (AMD EPYC)."]}